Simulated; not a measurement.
{"formula": "MnF3", "space_group": "P4_2/mnm", "property": "magnetocrystalline anisotropy and orbital moments", "method": {"name": "r²SCAN with spin–orbit coupling, in the projected form, by second variation, without the spins' canting", "program": "dft", "known_error": "Our tests hardly cover such a crystal, and so don't give its error. r²SCAN has no unique form for spins that can tilt. On 60 random magnets with small cells, in the DFT code but with older PAW data and coarser k-meshes, the spin–orbit part in its multicollinear form, which we trust less, differed from the projected form's by a median of 21%, and had the other sign for 6."}, "notes": ["In the calculated order, spins are opposed in all of the Mn–Mn pairs at 2.97 Å and in none at 3.69 Å. The real crystal's pattern can be another.", "None of the insulators with first-row d³ or high-spin d⁵ ions that we set against measurement had a measured anisotropy over 0.3 meV per magnetic atom. Where the calculated one was larger, PBE and r²SCAN have differed by as much as a factor of two or three.", "The anisotropy is for 0 K, and includes the dipolar energy. We haven't tested the orbital moments against measurements.", "An element's sites are numbered as they come in the structure.", "The remaining notes are on the crystal's structure and ground state.", "In our tests on five chlorides and bromides, the gap in r²SCAN with a U was up to 1.5 eV too narrow. We have tested no fluoride, whose gap may be several eV too narrow.", "r²SCAN+U can choose the wrong magnetic order, or give one to a crystal that really has none."], "caution": "Some of these results are doubtful; see the notes after them.", "values": {"anisotropy_constant_MJ_per_m3": -1.35, "anisotropy_energy_meV_per_magnetic_atom": -0.43, "easy_plane_at_right_angles_to": "c", "direction_is_clear_of_the_known_error": null, "orbital_moments_μB": {"spins along c": {"Mn": -0.005}, "spins along a": {"Mn": -0.015}}}, "structure": {"cell": {"a": 4.899, "c": 8.47}, "sites": [["Mn", "4e", 0, 0, 0.1755], ["F", "4f", 0.1744, 0.1744, 0], ["F", "8j", 0.1963, 0.1963, 0.3202]], "relaxed_in": "r²SCAN+U (U = 1.7 eV on Mn)", "starting_structure": "a calculated one from the Materials Project"}, "ground_state": {"method": "r²SCAN+U", "program": "dft", "energy_above_hull_meV_per_atom": 45, "magnetic_order": "antiferromagnetic"}, "notes_on_the_results": {"notes": ["These values may be far off, even in sign, since it is an insulator whose Mn has 4 of one spin's d orbitals, and none of the other's, over 80% full.", "Spin–orbit coupling is added to the collinear state by second variation. In r²SCAN the spin moments within atomic spheres are Mn ±3.26, F2 ±0.06 μB. This calculation leaves out the U, so its moments and gap differ from the ground state's. Without spin–orbit coupling, and on a rough k-mesh, the gap is about 0.9 eV.", "The spins come out lying in the plane at right angles to c. Along c they cost 0.43 meV per magnetic atom more, so K = −1.35 MJ/m³.", "In meV per magnetic atom, the energy along a less that along c is made of −0.304 from spin–orbit coupling in second variation and −0.126 from the dipolar fields between the atoms (without a sample's shape). Half the change in each element's spin–orbit energy is Mn −0.324, F +0.018. That splits what two elements cause together equally between them, and would add up to the first part if second order were exact.", "Orbital moments are means over a site's atoms, projected on orthogonalised (Löwdin) atomic orbitals, in second variation, and positive where parallel to the atom's spin.", "The dipolar part is summed over the spin density of the run without spin–orbit coupling. It leaves out each atom's field on itself, taking an atom to be all the points that lie nearest to it. With touching spheres as the atoms, it would be −0.136 meV per magnetic atom, in place of −0.126.", "In its projected form, r²SCAN sees the spin density only along the direction that is being tested, so a tilt of the spins away from that direction has no exchange field. Symmetry lets the spins cant when they lie along some of these directions. The projected form leaves out the energy of that canting, which can exceed the whole anisotropy, and reverse its sign. Second variation in the multicollinear form, which includes canting but can also give an ion a false anisotropy, above all one of spin ½, would make the whole energy along a less that along c −0.43 meV per magnetic atom, in place of −0.43.", "The finest k-mesh has 576 points, with a smearing of 0.05 eV. The directions are compared by their free energies at that smearing. The PAW data and the cutoff, of 627 eV, are the defaults of the DFT code.", "The remaining notes are on the crystal's structure and ground state.", "The crystal lies 45 meV per atom above another structure of this formula, a measured one (COD 2310706) in space group C2/c."]}, "run_times": {"this_property": ["r²SCAN single point, 2 runs (16 atoms, spin-polarised): 24 s (75 k-points) and 26 s (72 k-points) on 4 vCPUs (Intel Xeon).", "NumPy and SciPy, dipolar sum over the spin density: 15 s on 4 vCPUs (Intel Xeon).", "r²SCAN single point with force-theorem magnetic anisotropy, continued from the converged state, 2 runs (16 atoms, 72 k-points, 576-point k-mesh for the non-self-consistent bands, spin-polarised): 4.7 to 6.5 min each on 4 vCPUs (Intel Xeon).", "Together these used 49 vCPU-minutes."]}}